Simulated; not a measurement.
{"formula": "Fe4ZnGa11", "space_group": "P2/m", "property": "electric field gradients and quadrupole couplings", "method": {"name": "r²SCAN", "program": "dft", "known_error": "In our tests on 74 crystals, none a known magnet or with a U, 83 quadrupole couplings lay typically 10% from the measured ones, but small ones can be far off, and in four salts with nearly degenerate d orbitals Fe's Mössbauer splittings were mostly 1.6 to 3 times too large."}, "notes": ["The gradients are for atoms at rest. Vzz is the tensor's principal value of largest size. A coupling is the size of eQVzz/h, for the isotope's tabulated quadrupole moment Q (Stone, IAEA, INDC(NDS)-0833, 2021). A site's number counts its element's sites in the structure's order.", "The gradients are those of the magnetic state, whose order, uneven filling of the orbitals or slight distortion can give a site a gradient or an asymmetry that the structure's symmetry forbids. Where it makes a site's atoms differ, the largest is given. An NQR line leaves out the hyperfine field of that order, which would split it.", "The remaining notes are on the crystal's structure and ground state.", "r²SCAN puts the magnetic metals Cr, Fe and Co too low in energy beside many of their compounds, so one that has been made can seem unstable, most of all where that element is among its competing phases.", "r²SCAN can choose the wrong magnetic order, or give one to a crystal that really has none."], "caution": "Some of these results are doubtful; see the notes after them.", "structure": {"cell": {"a": 6.184, "b": 6.482, "c": 6.251, "beta": 91.29}, "sites": [["Fe", "2m", 0.1523, 0, 0.6431], ["Fe", "2n", 0.3453, 0.5, 0.1558], ["Zn", "1a", 0, 0, 0], ["Ga", "1b", 0, 0.5, 0], ["Ga", "1g", 0.5, 0, 0.5], ["Ga", "1h", 0.5, 0.5, 0.5], ["Ga", "4o", 0.1517, 0.2411, 0.337], ["Ga", "4o", 0.3399, 0.2626, 0.8433]], "relaxed_in": "r²SCAN", "starting_structure": "a guess, made by putting other elements into another crystal's structure, and relaxing or resizing it with learned potentials"}, "values": {"sites": {"Fe1": {"Vzz_1e21_V_per_m2": 1.3, "asymmetry": 0.71}, "Fe2": {"Vzz_1e21_V_per_m2": 1.44, "asymmetry": 0.63}, "Zn": {"Vzz_1e21_V_per_m2": -13.0, "asymmetry": 0.06, "isotope": "67Zn", "quadrupole_coupling_size_MHz": 38.5, "highest_NQR_line_MHz": 11.5}, "Ga1": {"Vzz_1e21_V_per_m2": -19.7, "asymmetry": 0.14, "Vzz_axis": "towards a neighbouring Fe", "isotope": "69Ga", "quadrupole_coupling_size_MHz": 81.4, "highest_NQR_line_MHz": 40.8}, "Ga2": {"Vzz_1e21_V_per_m2": -21.2, "asymmetry": 0.03, "Vzz_axis": "towards a neighbouring Fe", "isotope": "69Ga", "quadrupole_coupling_size_MHz": 87.6, "highest_NQR_line_MHz": 43.8}, "Ga3": {"Vzz_1e21_V_per_m2": -20.4, "asymmetry": 0.14, "Vzz_axis": "towards a neighbouring Fe", "isotope": "69Ga", "quadrupole_coupling_size_MHz": 84.4, "highest_NQR_line_MHz": 42.3}, "Ga4": {"Vzz_1e21_V_per_m2": -15.7, "asymmetry": 0.8, "Vzz_axis": "towards a neighbouring Fe", "isotope": "69Ga", "quadrupole_coupling_size_MHz": 64.9, "highest_NQR_line_MHz": 35.7}, "Ga5": {"Vzz_1e21_V_per_m2": -14.5, "asymmetry": 0.95, "Vzz_axis": "towards a neighbouring Fe", "isotope": "69Ga", "quadrupole_coupling_size_MHz": 60.1, "highest_NQR_line_MHz": 34.3}}}, "ground_state": {"method": "r²SCAN", "program": "dft", "energy_above_hull_meV_per_atom": 22, "magnetic_order": "antiferromagnetic", "kind_of_order_is_decided_in_this_method": false}, "notes_on_the_results": {"notes": ["By Löwdin's projections, Ga1's p orbital along the axis of Vzz holds 0.87 electrons, and the two across it 0.58 each on average; Ga2's p orbital along the axis of Vzz holds 0.88 electrons, and the two across it 0.52 each on average; Ga3's p orbital along the axis of Vzz holds 0.86 electrons, and the two across it 0.53 each on average. These counts move charge from anions to cations, so they compare only between sites with like neighbours, and to about 0.03 electron. In our tests such counts followed large changes of a gradient, but not always those of about 10%.", "Where the asymmetry is near 1, Vzz's sign and axis say little.", "The remaining notes are on the crystal's structure and ground state.", "The magnetic order is undecided, since the lowest states are too close to rank with confidence.", "Calculated moments can open a gap as narrow as this crystal's in one that is really a metal, as r²SCAN's do in TaSe₂, though a real gap may also be wider."]}, "run_times": {"this_property": ["r²SCAN single point with electric field gradients (32 atoms, 180 k-points, spin-polarised): 1.9 min on 16 vCPUs (Intel Xeon).", "r²SCAN single point (32 atoms, 180 k-points, spin-polarised): 4.0 min on 16 vCPUs (Intel Xeon).", "Together these used 95 vCPU-minutes."]}}